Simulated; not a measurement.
{"formula": "La2MnNi3P4", "space_group": "P-4m2", "property": "Bader charges", "method": {"name": "r²SCAN, with Bader's analysis of the density", "program": "our DFT code", "known_error": "In our tests on over 100 crystals, our DFT code's and VASP's mean charges of an element differed by 0.01 e in the median, and by about 0.3 e at most, in perchlorates, where our DFT code's match a calculation with all the electrons."}, "notes": ["Sites are numbered by element in the order of the structure's list, and are given only where an element's atoms differ by 0.05 e or more.", "A Bader charge is not an oxidation state: in a salt it's usually smaller, and in an alloy it also counts how the atoms share the space.", "Our own script averages the atoms' charges, and gives any maximum of the density on a bond between two like atoms of a non-metal or metalloid to those atoms.", "Electrons between the atoms, as in an electride, count as an atom's unless the density has a maximum there.", "The remaining notes are on the crystal's structure and ground state.", "r²SCAN can give a metal moments that are too large, or that the real one lacks, and can choose the wrong order."], "structure": {"cell": {"a": 4.119, "c": 9.434}, "sites": [["La", "2g", 0, 0.5, 0.26], ["Mn", "1a", 0, 0, 0], ["Ni", "1b", 0.5, 0.5, 0], ["Ni", "2g", 0, 0.5, 0.6042], ["P", "1c", 0.5, 0.5, 0.5], ["P", "1d", 0, 0, 0.5], ["P", "2g", 0, 0.5, 0.864]], "relaxed_in": "r²SCAN", "starting_structure": "a calculated one from the Alexandria database"}, "values": {"mean_charges_e": {"La": 1.57, "Mn": 0.73, "Ni": -0.07, "P": -0.92}, "charges_of_unlike_sites_e": {"P1": -0.6, "P2": -0.6, "P3": -1.23}, "mean_basin_volumes_Å3": {"La": 19.5, "Mn": 11.8, "Ni": 12.3, "P": 18.0}}, "ground_state": {"method": "r²SCAN", "program": "our DFT code", "energy_above_hull_meV_per_atom": 38, "magnetic_order": "antiferromagnetic"}, "run_times": {"this_property": ["Our DFT code, r²SCAN single point with Bader charges (20 atoms, 288 k-points, spin-polarised): 69 s on 16 vCPUs (AMD EPYC)."]}}